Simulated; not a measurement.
{"conductor": "CoSi2 (fluorite)", "boundary": "Σ5 (310)[001] symmetric tilt boundary", "disorientation_deg": 36.9, "guest": "Co in place of Si", "series": ["The resistance that guests add to the Σ5 (310)[001] symmetric tilt boundary of CoSi2 (fluorite)", "The resistance that Co adds to conductors' grain boundaries"], "method": "Landauer transmission at zero bias between two semi-infinite perfect crystals, from plane-wave PAW DFT in our DFT code, in r²SCAN, PBEsol and LAK (the meta-GGA of Lebeda, Aschebrock and Kümmel), all on one structure. The junction's potential comes from a slab of 351 atoms, with about 15 Å or more of each crystal, k-points that span 38 Å or more, a Gaussian smearing of 0.1 eV and no search for lower electronic states. Each crystal's potential comes from a bulk run of its own. The plane waves fade out smoothly around 510 eV in r²SCAN, 390 eV in PBEsol and 570 eV in LAK. The conductance per area, G, is averaged over the electrons' energies at 300 K, with the atoms at rest, and is summed over 304 inequivalent k-points in r²SCAN, which the program refined. With G₁ and G₂ the perfect crystals' ballistic conductances, the specific resistance is 1/G − (1/G₁ + 1/G₂)/2, a formula that takes the arriving electrons' directions to be randomised. 1 fΩ m² is 10⁻¹⁵ Ω m². Those sizes and methods are of the cell with 1.12 guests per nm². The clean boundary has the same cutoffs, in its own repeat.", "structure_found_by": "The clean boundary is flat, ordered and at 0 K. 6,984 trials on interatomic potentials, ranked by the learned potential PET-MAD, proposed its forms, at the crystal's own composition. r²SCAN relaxed the best in a periodic bicrystal, whose boundaries are about 12 Å apart, and this is the lowest that ended soundly, or the simplest that ties with it. It was then set between two perfect crystals at r²SCAN's lattice, which were held at the offset of that bicrystal's grains, and r²SCAN relaxed the 19 Å between them again, in a slab with about 7 Å or more of each. At 1.12 guests per nm², a learned potential proposed the guest's sites, r²SCAN relaxed 8 of them, and the lowest sound one was taken. Every cell was relaxed as a bicrystal with guests at one of its two boundaries, whose grains could part and slide, and then between perfect crystals as the clean one was. The guests are an ordered array, and not a random one. The dilute guest had no moment over 0.1 μB, so no cell has spin.", "tests": "On 15 ordered grain boundaries in 11 conductors, 25 Å of each crystal in the slab changed the resistance by at most 0.5%. Relaxing a region about 10 Å thicker around each of those boundaries changed its resistance by at most 2%. As a second code, SIESTA with TBtrans repeated 200 of our smaller ordered boundaries in PBEsol, on the same structures and by the same formula. Of those, 95 had a guest, and 183 were drawn at random. It gave no result on 2 more. Our DFT code's whole resistance differed from SIESTA's by a median 1.3%, and by at most 20%. In seven null tests, in which the guest was the host's own atom in a shaken supercell, the resistance came within 1.5% of the clean boundary's, and our margin for a real change is twice that. Without the refined run, what the guests add in the main method moved by a median 0.2% of the clean boundary's resistance, and by at most 3%, in 51 cells of 19 cases. A null test at copper's coherent twin was then 3.6% off, so without that run the margin is 7% at a boundary that reflects under a tenth.", "lab_check": "We found no usable measurement of what a known amount of an impurity adds to a boundary's resistance. On elemental metals' clean boundaries this method missed its lab check, as in earlier studies, since real polycrystals resisted up to several times as much.", "doubts": ["Some of these results are doubtful; see the notes after them."], "the_dilute_site": {"about": "A negative energy favours the boundary over the guest's lowest such site in the bulk. In 20 tests, twice the area moved such an energy by about 0.04 eV on average (3 to 6% of the mean size), and by 0.2 eV at most. The lab check above isn't of these energies.", "sort": "in place of Si", "distance_from_the_boundary's_plane_A": 1.24, "segregation_energy_eV": {"r²SCAN": -1.16, "PBEsol": -1.4, "RPBE": -1.23}}, "by_coverage": [{"guests_per_nm2": 1.12, "guests'_spacing_along_their_rows_and_between_those_A": [8.4, 10.6], "doubts": ["Some of these results are doubtful; see the notes after them."], "results": {"r²SCAN": {"specific_resistance_fOhm_m2": 2.38, "conductance_per_fOhm_m2": 0.2751, "perfect_crystal's_ballistic_conductance_per_fOhm_m2": 0.795, "percent_of_channels_reflected": 65.4, "program's_estimate_of_the_k_sum's_error_in_the_conductance_percent": 0.8}, "PBEsol": {"specific_resistance_fOhm_m2": 2.25, "conductance_per_fOhm_m2": 0.2864, "perfect_crystal's_ballistic_conductance_per_fOhm_m2": 0.809, "percent_of_channels_reflected": 64.6, "program's_estimate_of_the_k_sum's_error_in_the_conductance_percent": 0.7}, "LAK": {"specific_resistance_fOhm_m2": 2.48, "conductance_per_fOhm_m2": 0.2669, "perfect_crystal's_ballistic_conductance_per_fOhm_m2": 0.787, "percent_of_channels_reflected": 66.1, "program's_estimate_of_the_k_sum's_error_in_the_conductance_percent": 0.8}}, "clean_boundary's_specific_resistance_fOhm_m2": {"r²SCAN": 2.35, "PBEsol": 2.23, "LAK": 2.47}, "added_resistance_fOhm_m2": {"r²SCAN": 0.02, "PBEsol": 0.03, "LAK": 0.0}, "added_as_percent_of_the_clean": {"r²SCAN": 1, "PBEsol": 1, "LAK": 0}, "agreement": "The change is within our margin of 3% in every method.", "in_r²SCAN": {"guest's_neighbours_within_1.25_times_its_shortest_bonds_A": {"Si": [2.26, 2.29, 2.3, 2.33, 2.37, 2.49], "Co": [2.51, 2.54, 2.55, 2.7]}, "widening_over_the_clean_boundary_A": -0.04, "grains'_slide_from_the_start_A": 0.02, "largest_change_in_a_distance_under_3.5_A_from_the_start_A": 0.01, "guest's_Bader_charge_e": -0.34}, "notes_on_the_results": {"doubts": ["In r²SCAN and PBEsol and LAK this cell or the clean one lacks the second, refined self-consistent run, so their difference is less sure."]}}], "the_boundary": {"about": "In r²SCAN, for the clean boundary in the periodic bicrystal. A bond joins unlike atoms within 2.88 Å. An atom is disturbed if its neighbours lie, as a root mean square, over a tenth of the shortest bond from their places in either grain.", "lattice_constants_A": [5.316, 5.316, 5.316], "energy_J_m2": 1.29, "excess_volume_A3_per_A2": 0.22, "repeat's_area_A2": 89.4, "the_boundary's_plane_is": "no mirror or glide plane", "disturbed_atoms_per_nm2": 56.0, "net_bonds_missing_per_nm2": 7.8, "shortest_distances_A": {"bicrystal": {"Co–Co": 2.49, "Co–Si": 2.18, "Si–Si": 2.38}, "bulk": {"Co–Co": 3.76, "Co–Si": 2.3, "Si–Si": 2.66}}}, "structure_at_1.12_guests_per_nm2": {"guest's_place_among_the_atoms_between_counted_from_0": 57, "repeat_in_the_plane_A": [[10.6311, 0.0, 0.0], [0.0, 8.4046, 0.0]], "lower_crystal": {"fills_the_heights_below_A": 3.239, "vectors_A": [[-5.3155, 0.0, 0.0], [0.0, -8.4046, 0.0], [2.6578, -2.5214, 0.8405]], "atoms_A": [["Co", 10.623, 0.149, 6.181], ["Si", 11.951, -0.692, 7.862], ["Si", 14.609, -2.373, 11.224]]}, "atoms_between_A": [["Si", 1.33, 3.503, 3.666], ["Si", 6.635, 3.509, 3.665], ["Si", 9.289, 3.505, 3.664], ["Si", 3.978, 3.51, 3.665], ["Co", 2.65, 7.715, 3.66], ["Co", 7.962, 7.719, 3.653], ["Si", 3.988, 0.981, 4.504], ["Si", 9.292, 0.99, 4.504], ["Si", 1.32, 0.989, 4.502], ["Si", 6.625, 0.983, 4.513], ["Co", 5.307, 5.194, 4.499], ["Co", -0.006, 5.191, 4.491], ["Si", 6.627, 6.883, 5.336], ["Si", 1.321, 6.874, 5.338], ["Si", 3.981, 6.873, 5.349], ["Si", 9.299, 6.88, 5.324], ["Co", 7.952, 2.662, 5.35], ["Co", 2.666, 2.659, 5.357], ["Si", 9.273, 4.364, 6.146], ["Si", 3.993, 4.35, 6.182], ["Si", 6.638, 4.357, 6.176], ["Si", 1.342, 4.361, 6.144], ["Co", -0.011, 0.147, 6.195], ["Co", 5.301, 0.151, 6.217], ["Co", 7.97, 6.064, 7.003], ["Si", 1.338, 1.809, 7.022], ["Si", 9.27, 1.822, 7.035], ["Co", 2.65, 6.04, 7.028], ["Si", 3.968, 1.817, 7.052], ["Si", 6.652, 1.827, 7.069], ["Co", -0.006, 3.525, 7.787], ["Si", 1.318, 7.72, 7.862], ["Si", 9.294, 7.734, 7.878], ["Si", 6.618, 7.7, 7.896], ["Si", 3.985, 7.705, 7.917], ["Co", 5.332, 3.533, 7.891], ["Si", 9.333, 5.231, 8.632], ["Si", 1.303, 5.21, 8.67], ["Si", 6.705, 5.178, 8.677], ["Si", 3.926, 5.165, 8.696], ["Co", 2.614, 0.956, 8.777], ["Co", 7.968, 0.971, 8.782], ["Si", 1.264, 2.693, 9.443], ["Si", 3.968, 2.718, 9.438], ["Si", 9.31, 2.677, 9.483], ["Co", -0.002, 6.939, 9.608], ["Co", 5.297, 6.762, 9.615], ["Si", 6.667, 2.753, 9.653], ["Co", 8.14, 4.398, 10.345], ["Si", 6.578, 0.085, 10.362], ["Co", 2.541, 4.305, 10.432], ["Si", 3.979, 0.047, 10.485], ["Si", 9.285, 0.311, 10.569], ["Si", 1.25, 0.229, 10.576], ["Si", 1.501, 6.233, 11.085], ["Co", 5.205, 1.822, 11.097], ["Si", 9.095, 6.302, 11.101], ["Co", 2.693, 1.874, 11.153], ["Si", 6.649, 5.875, 11.183], ["Si", 3.956, 5.961, 11.187], ["Co", 0.014, 2.14, 11.306], ["Co", 10.609, 4.809, 11.796], ["Co", 6.585, 3.616, 12.24], ["Si", 4.127, 3.582, 12.259], ["Si", 8.864, 3.311, 12.322], ["Si", 6.974, 1.366, 12.383], ["Co", 7.867, 7.672, 12.419], ["Co", 2.705, 7.575, 12.424], ["Si", 1.574, 3.344, 12.509], ["Si", 10.582, 1.438, 13.369], ["Si", 1.306, 5.76, 13.507], ["Si", 9.326, 5.764, 13.512], ["Si", 6.676, 5.729, 13.553], ["Si", 3.912, 5.887, 13.577], ["Co", 5.144, 1.808, 13.593], ["Co", 2.735, 4.055, 14.268], ["Si", 3.971, 8.385, 14.304], ["Si", 1.43, 8.212, 14.312], ["Si", 9.165, 8.186, 14.329], ["Co", 8.014, 4.092, 14.339], ["Si", 6.537, 8.364, 14.344], ["Co", 5.305, 6.618, 15.126], ["Co", 0.01, 6.604, 15.155], ["Si", 1.345, 2.436, 15.182], ["Si", 6.603, 2.466, 15.195], ["Si", 9.255, 2.435, 15.217], ["Si", 3.943, 2.432, 15.355], ["Co", 7.936, 0.725, 15.998], ["Si", 1.348, 4.919, 16.008], ["Si", 9.294, 4.932, 16.029], ["Co", 2.614, 0.721, 16.041], ["Si", 6.65, 4.943, 16.044], ["Si", 3.992, 4.943, 16.056], ["Co", 0.007, 3.244, 16.844], ["Si", 9.301, 7.461, 16.854], ["Si", 3.984, 7.462, 16.846], ["Si", 1.295, 7.446, 16.874], ["Si", 6.618, 7.448, 16.868], ["Co", 5.316, 3.281, 16.926], ["Si", 9.278, 1.572, 17.7], ["Co", 2.644, 5.781, 17.696], ["Si", 6.64, 1.579, 17.707], ["Si", 1.314, 1.571, 17.729], ["Co", 7.975, 5.788, 17.706], ["Si", 3.969, 1.572, 17.735], ["Si", 9.299, 4.087, 18.538], ["Si", 1.316, 4.098, 18.548], ["Co", 10.608, 8.306, 18.55], ["Co", 5.303, 8.297, 18.547], ["Si", 6.653, 4.114, 18.577], ["Si", 3.967, 4.108, 18.577], ["Si", 3.971, 6.62, 19.39], ["Si", 9.294, 6.617, 19.396], ["Si", 6.637, 6.619, 19.395], ["Si", 1.312, 6.617, 19.387], ["Co", 2.641, 2.417, 19.404], ["Co", 7.967, 2.413, 19.399], ["Si", 1.314, 0.733, 20.239], ["Si", 6.632, 0.731, 20.235], ["Si", 3.976, 0.73, 20.242], ["Si", 9.287, 0.734, 20.241], ["Co", 10.618, 4.932, 20.228], ["Co", 5.304, 4.945, 20.242], ["Si", 9.292, 3.255, 21.08], ["Si", 3.975, 3.259, 21.082], ["Si", 1.314, 3.256, 21.083], ["Si", 6.634, 3.257, 21.078], ["Co", 7.964, 7.458, 21.076], ["Co", 2.642, 7.456, 21.072], ["Si", 6.633, 5.78, 21.917], ["Si", 1.312, 5.777, 21.911], ["Si", 9.292, 5.777, 21.914], ["Si", 3.972, 5.78, 21.917], ["Co", 5.303, 1.578, 21.918], ["Co", 10.618, 1.574, 21.921]], "upper_crystal": {"fills_the_heights_above_A": 22.338, "vectors_A": [[5.3155, 0.0, 0.0], [0.0, 8.4046, 0.0], [-2.6578, 2.5214, 0.8405]], "atoms_A": [["Co", 10.618, 1.576, 13.514], ["Si", 9.289, 2.417, 15.194], ["Si", 6.631, 4.097, 18.556]]}}, "notes_on_the_results": {"doubts": ["Few or none of the search's random starts led straight to this form, so a lower one may well exist."]}, "run_times": ["r²SCAN relaxation between two leads, in our DFT code (231 atoms): 19 s on one H200.", "r²SCAN relaxation of a bicrystal and its third vector, in our DFT code, 2 runs (174 atoms): 60 to 245 s each on 32 vCPUs (AMD EPYC, AMD EPYC 9755).", "r²SCAN relaxation between two leads, in our DFT code (231 atoms): 242 s on 32 vCPUs (AMD EPYC).", "r²SCAN transmission in our DFT code, 2 runs (351 atoms): 381 to 470 s each on one H100.", "PBEsol transmission in our DFT code, 2 runs (351 atoms): 323 to 333 s each on one H100.", "LAK transmission in our DFT code, 2 runs (351 atoms): 426 to 471 s each on one H100."]}